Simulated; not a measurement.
{"formula": "MgIn12Bi6", "space_group": "R-3m", "property": "Bader charges", "method": {"name": "r²SCAN+rVV10, with Bader's analysis of the density", "program": "our DFT code", "known_error": "In our tests on over 100 crystals, our DFT code's and VASP's mean charges of an element differed by 0.01 e in the median, and by about 0.3 e at most, in perchlorates, where our DFT code's match a calculation with all the electrons."}, "notes": ["A Bader charge is not an oxidation state: in a salt it's usually smaller, and in an alloy it also counts how the atoms share the space.", "Our own script averages the atoms' charges, and gives any maximum of the density on a bond between two like atoms of a non-metal or metalloid to those atoms.", "Electrons between the atoms, as in an electride, count as an atom's unless the density has a maximum there.", "The values leave out spin–orbit coupling."], "structure": {"cell": {"a": 9.359, "c": 21.388}, "sites": [["Mg", "3a", 0, 0, 0], ["In", "18h", 0.1096, 0.8904, 0.4077], ["In", "18h", 0.1132, 0.8868, 0.1464], ["Bi", "18h", 0.1546, 0.8454, 0.7153]], "relaxed_in": "r²SCAN+rVV10", "starting_structure": "a calculated one from the Alexandria database"}, "values": {"mean_charges_e": {"Mg": 1.5, "In": 0.09, "Bi": -0.43}, "mean_basin_volumes_Å3": {"Mg": 7.8, "In": 26.7, "Bi": 35.5}}, "ground_state": {"method": "r²SCAN+rVV10", "program": "our DFT code", "energy_above_hull_meV_per_atom": 93, "magnetic_order": "none"}, "run_times": {"this_property": ["Our DFT code, r²SCAN+rVV10 single point with Bader charges (19 atoms, 175 k-points): 23 s on 16 vCPUs (Intel Xeon)."]}}